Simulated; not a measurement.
{"formula": "KTl2BiCl6", "space_group": "R3", "property": "Bader charges", "method": {"name": "r²SCAN+rVV10, with Bader's analysis of the density", "program": "our DFT code", "known_error": "In our tests on over 100 crystals, our DFT code's and VASP's mean charges of an element differed by 0.01 e in the median, and by about 0.3 e at most, in perchlorates, where our DFT code's match a calculation with all the electrons."}, "notes": ["A Bader charge is not an oxidation state: in a salt it's usually smaller, and in an alloy it also counts how the atoms share the space.", "Our own script averages the atoms' charges, and gives any maximum of the density on a bond between two like atoms of a non-metal or metalloid to those atoms.", "The values leave out spin–orbit coupling.", "The remaining notes are on the crystal's structure and ground state.", "Without spin–orbit coupling, the gap in r²SCAN+rVV10 of a compound of Pb, Bi or Po can be far wider than the real one, as it is in PbTe and Bi₂Te₃.", "With spin–orbit coupling a gap in r²SCAN+rVV10 is usually too narrow, so it needn't be nearer the real one than the gap without."], "caution": "The crystal's structure or ground state is in some doubt; see the notes after the results.", "values": {"mean_charges_e": {"K": 0.86, "Tl": 0.77, "Bi": 1.77, "Cl": -0.69}, "mean_basin_volumes_Å3": {"K": 20.5, "Tl": 34.9, "Bi": 20.4, "Cl": 34.6}}, "structure": {"cell": {"a": 7.889, "c": 17.898}, "sites": [["K", "3a", 0, 0, 0], ["Tl", "3a", 0, 0, 0.231], ["Tl", "3a", 0, 0, 0.743], ["Bi", "3a", 0, 0, 0.5118], ["Cl", "9b", 0.027, 0.7484, 0.6067], ["Cl", "9b", 0.0701, 0.3384, 0.1034]], "relaxed_in": "r²SCAN+rVV10", "starting_structure": "a calculated one from the Alexandria database"}, "ground_state": {"method": "r²SCAN+rVV10", "program": "our DFT code", "energy_above_hull_meV_per_atom": 50, "magnetic_order": "none"}, "notes_on_the_results": {"notes": ["The remaining notes are on the crystal's structure and ground state.", "The crystal's relaxation moved far from the starting structure."]}, "run_times": {"this_property": ["Our DFT code, r²SCAN+rVV10 single point with Bader charges (10 atoms, 5×5×5 k-mesh): 37 s on 4 vCPUs (Intel Xeon)."]}}